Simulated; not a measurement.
{"formula": "Mg3Pt", "space_group": "P6_3cm", "property": "orbital make-up of the electronic states", "method": {"name": "r²SCAN, with Löwdin's projections of the states", "program": "our DFT code", "known_error": "In our tests on 61 crystals, our DFT code and VASP agreed within 0.05 eV on a centre and 1 point on a share nine times in ten, but another choice of orbitals often changes a share by 10 to 60% of itself, and typically moves a centre by 0.1 eV, or by 0.3 for an early metal's d and 0.7 for a metal's p."}, "notes": ["Our DFT code projects the states on free atoms' orbitals, made orthogonal by Löwdin's method, and our own script averages over energy, so counts and shares are approximate.", "A shell's centre is the mean energy of the middle 80% of its filled states, over all its element's atoms, and its marks are the means around their 10% and 90% points. Its count includes its share of the bonds, so a formally empty shell has one too.", "Energies are from the Fermi level, and states are counted down to −12 eV. A shell may have gaps between its marks, so its centre is a mean and needn't be a level. Weight in a distant band can pull a mark far out, and the centre too.", "Densities of states are of both spins, and are converged to about 5%, except beside narrow peaks and in dips. Those at the Fermi level are averaged over about 0.1 eV, so beside a steep edge they take in its tail.", "These states are calculated without spin–orbit coupling, which would split Pt 5d."], "caution": "Some of these results are doubtful; see the notes after them.", "values": {"filled_shells": {"Pt 5d": {"electrons_per_atom": 9.5, "centre_eV": -3.43, "lower_mark_eV": -4.1, "upper_mark_eV": -2.6}}, "states_at_the_fermi_level_per_eV_per_atom": 0.46, "mean_states_per_eV_per_atom_in_ranges_from_the_fermi_level": {"−1.5 to 0 eV": 0.33, "−0.3 to 0 eV": 0.44, "0 to 0.3 eV": 0.42, "0 to 1.5 eV": 0.29}, "shares_at_the_fermi_level_percent": {"Pt 5d": 9, "the rest": 91}, "states_at_the_fermi_level_per_eV_per_atom_of_its_element": {"Pt 5d": 0.16}}, "structure": {"cell": {"a": 7.909, "c": 8.322}, "sites": [["Mg", "2a", 0, 0, 0], ["Mg", "4b", "1/3", "2/3", 0.1116], ["Mg", "6c", 0.2832, 0, 0.2388], ["Mg", "6c", 0.3742, 0, 0.8962], ["Pt", "6c", 0.3281, 0, 0.5678]], "relaxed_in": "r²SCAN", "starting_structure": "a calculated one from the Materials Project"}, "ground_state": {"method": "r²SCAN", "program": "our DFT code", "energy_above_hull_meV_per_atom": 0, "magnetic_order": "none"}, "notes_on_the_results": {"notes": ["Within 1.5 eV of the Fermi level the density of states, per eV and atom and averaged over about 0.1 eV, is highest (0.46) at −0.20 eV. It stays above half of that from −1.33 to +1.13 eV. Within 1.5 eV of the Fermi level it is lowest (0.18) at +1.40 eV.", "The rest of the states lies in shells that aren't named, such as most elements' outer s, or in no orbital, as between the atoms. At the Fermi level it is so large that the named shells are a poor description. Most metals' empty p shells aren't projected on, so their neighbours' counts and shares take in part of that weight."]}, "run_times": {"this_property": ["Our DFT code, r²SCAN single point with density of states (24 atoms, 5×5×5 k-mesh, 800-point k-mesh for the density of states): 76 s on 16 vCPUs (AMD EPYC)."]}}